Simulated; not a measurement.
{"formula": "YInTe3", "space_group": "Ama2", "property": "relaxed structure and formation energy", "method": {"name": "r²SCAN+rVV10", "program": "dft", "known_error": "On layered crystals in our tests, it missed measured formation enthalpies by 0.08 eV per atom and volumes by 1.9% on average. Its competing phases and elements may have used any of our builds. Put on one zero, their energies agreed within 0.13 meV per atom in nine of ten, but about one magnetic run in fifty ended in another state."}, "notes": ["A learned potential took the relaxation's first steps, and DFT finished it. No distortion of lower symmetry was looked for, except any that an order of spins or orbitals brings, so the crystal may be unstable against one.", "The values with spin–orbit coupling rest on a further run, with no atom moved. All the others leave it out.", "The hull is built from a list of measured and predicted phases of these elements, in the same method. Most of those were relaxed by a learned potential and then loosely by DFT, which in a few left the potential's cell as it was.", "In our tests the cohesive energies of 22 transition metals missed by 0.4 eV per atom on average, and a compound carries its elements' errors in proportion.", "A label such as Te1 counts that element's sites, in the structure's order.", "The formation energy is relative to hcp Y (ferromagnetic in r²SCAN+rVV10, unlike the real metal; the moments lower that metal by about 40 meV per Y atom), fcc In and trigonal Te.", "Our list of phases has no other structure of this formula, so none was compared.", "Without spin–orbit coupling, a narrow gap in r²SCAN+rVV10 of a compound of Sb, Te, Hg or Tl can be too wide as well as too narrow.", "With spin–orbit coupling a gap in r²SCAN+rVV10 is usually too narrow, so it needn't be nearer the real one than the gap without."], "caution": "Some of these results are doubtful; see the notes after them.", "structure": {"cell": {"a": 4.418, "b": 23.582, "c": 7.241}, "sites": [["Y", "4b", 0.25, 0.1684, 0], ["In", "4b", 0.25, 0.3759, 0.0702], ["Te", "4b", 0.25, 0.0679, 0.7297], ["Te", "4b", 0.25, 0.2709, 0.2661], ["Te", "4b", 0.25, 0.3966, 0.6966]], "relaxed_in": "r²SCAN+rVV10", "before_relaxation": {"source": "a calculated one from the Alexandria database", "space_group": "Ama2", "cell": {"a": 4.447, "b": 25.108, "c": 7.326}, "sites": [["Y", "4b", 0.25, 0.1733, 0], ["In", "4b", 0.25, 0.3721, 0.0758], ["Te", "4b", 0.25, 0.0752, 0.7406], ["Te", "4b", 0.25, 0.2712, 0.264], ["Te", "4b", 0.25, 0.3868, 0.6989]]}}, "values": {"formation_energy_eV_per_atom": -1.011, "energy_above_hull_meV_per_atom": 41, "cohesive_energy_eV_per_atom": 3.91, "band_gap_eV": 1.07, "gap_is_direct": false, "least_direct_gap_eV": 1.21, "density_g_per_cm3": 5.16, "volume_Å3_per_atom": 37.71, "magnetic_order": "none", "formation_energy_with_spin_orbit_eV_per_atom": -1.005, "band_gap_with_spin_orbit_eV": 0.85, "least_direct_gap_with_spin_orbit_eV": 0.95, "dimensions_of_bonding": 2, "is_polar": true, "nearest_neighbours_Å": {"In–Te": 2.75, "Y–Te": 3.04}, "neighbours": {"Y": "6 Te at 3.04 to 3.13 Å [YTe₆ octahedron, angles 85 to 96°]", "In": "4 Te (1 at 2.75, 2 at 2.82 and 1 at 2.85 Å) [InTe₄ tetrahedron, angles 102 to 130°]", "Te1": "2 In at 2.82 Å and 1 Y at 3.07 Å", "Te2": "1 In at 2.85 Å and 3 Y (1 at 3.09 and 2 at 3.13 Å)", "Te3": "1 In at 2.75 Å and 2 Y at 3.04 Å"}, "shortest_distances_of_other_pairs_Å": {"Y–In": 3.96}, "lowest_mixture_of_other_formulas": [{"formula": "In2Te3", "space_group": "Cc", "share_of_atoms": 0.5, "formation_energy_eV_per_atom": -0.42, "structure_is_from": "our own calculations"}, {"formula": "Y2Te3", "space_group": "Fddd", "share_of_atoms": 0.5, "formation_energy_eV_per_atom": -1.685, "structure_is_from": "the Materials Project"}], "energy_above_that_mixture_meV_per_atom": 41}, "notes_on_the_results": {"notes": ["In a separate calculation of its elastic constants at 0 K, a strain lowered the structure's energy, so it came out mechanically unstable. These values are for it undistorted.", "Through its 6 Te, Y shares edges with 2 Y and 2 In, and corners with 4 Y (Y–Te–Y 134°) and 3 In. Through its 4 Te, In shares edges with 2 Y, and corners with 3 Y and 2 In (In–Te–In 103°).", "The strongest bonds, judged by their lengths, form layers, and the shortest contact between those is Te–Te at 3.89 Å.", "No moments survive from a start with parallel spins.", "The band gap is indirect, from Γ to the zone-boundary point k = (0, 1, 0). At their nearest, the two edges' k-points lie 0.27 Å⁻¹ apart. The least direct gap lies at a point near k = (0, 0.7, 0). Here k is in the reciprocal axes of the conventional cell."]}, "run_times": {"relaxation_and_ground_state": ["The learned potential PET-MAD, first guess at the structure, which DFT may not use (10 atoms): 12 s on 4 vCPUs (AMD EPYC).", "r²SCAN+rVV10 single point, 2 runs (10 atoms): 11 s (18 k-points) and 20 s (25 k-points, spin-polarised) on 4 vCPUs (Intel Xeon 6975P-C).", "r²SCAN+rVV10 relaxation, 2 runs (10 atoms): 38 s (112 k-points, 5 steps) and 58 s (25 k-points, 8 steps) on 4 vCPUs (Intel Xeon).", "r²SCAN+rVV10 single point with band energies, 2 runs (10 atoms, 32 k-points): 23 s (bands at 14 k-points) and 45 s (bands at 39 k-points) on 4 vCPUs (Intel Xeon).", "r²SCAN+rVV10 single point with band energies (10 atoms, 32 k-points, bands at 10 k-points): 9 s on 16 vCPUs (Intel Xeon).", "r²SCAN+rVV10+SOC single point with band energies (10 atoms, 18 k-points, bands at 12 k-points): 78 s on 4 vCPUs (Intel Xeon Platinum 8488C).", "r²SCAN+rVV10+SOC single point with band energies (10 atoms, 18 k-points, with a search for the band edges over many further k-points): 4 s on one H100 GPU.", "Together these used 21 vCPU-minutes and 4 s of an H100."]}}